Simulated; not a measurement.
{"fragment": "Al(CH3)Cl2", "formula": "AlCH3Cl2", "face": "Co(0001)", "about": "Part of a network of reactions for the thermal atomic layer deposition of Co on itself. The slab was cut from the crystal at rev-vdW-DF2's lattice (a = 2.478, c = 4.003 Å), and is 6.0 Å thick, with its lowest 50% of atoms held. It's a magnet in rev-vdW-DF2, with up to 1.7 μB on an atom, and the learned potentials that proposed its structures take no spin. In rev-vdW-DF2's tests of this slab with Cl, CO and an adatom, a finer k-mesh than the energies' moved an energy of adsorption by up to 0.02 eV (1.2%), a wider cell (where the site was the same) by 0.01 eV (0.7%), and more held layers by 0.02 eV (0.9%), where the percentages are of those energies' mean size. r²SCAN+rVV10 makes the clean slab a stronger magnet than rev-vdW-DF2 does (1.80 μB an atom against 1.67), and can stand apart on it: counted from CH₄ and H₂, it puts a C atom 0.67 eV higher, against at most 0.13 on the pure metals without spin.", "method": "Plane-wave PAW DFT. rev-vdW-DF2 made the structures and vibrations, from starts that learned potentials proposed, and r²SCAN+rVV10, optB88-vdW and RPBE are single points on those structures. optB88-vdW is close kin to rev-vdW-DF2, so their agreement shows little, and RPBE has no dispersion, so it binds large fragments too weakly. A star marks what is adsorbed. Each fragment is alone in its cell on a clean face, where a film that grows is crowded and rough. Energies are electronic, with no zero-point energy unless they say so. The slab is Co64, with its lowest 32 atoms held, in a cell of 0.85 nm² by 25 Å, with a dipole correction. Its k-mesh is 2×2 shifted for structures and 3×3 shifted for energies, which are extrapolated from a Gaussian smearing of 0.2 eV. Each energy had a search for lower electronic states. rev-vdW-DF2's also tested for a magnet, and the other methods have spin only where it found one. Free molecules and solids were relaxed in rev-vdW-DF2 too, in cells and meshes of their own, and each method has one cutoff for them and the slab. Atoms count as bonded within 1.22 times the sum of their covalent radii plus 0.1 Å, and hollows of different stacking aren't told apart. Wavenumbers are with the slab held still, so by the reduced mass the stretch of a bond to one of its atoms is too low, by up to about half where that atom is much the lighter.", "search": "The learned potential PET-MAD relaxed 112 starts, which were made by docking it at random sites. It then tried 64 changes to the lowest. Another learned potential relaxed 144 more starts. DFT relaxed 7 of the proposed structures. Its state came from none of those searches' starts, but from a second search or a saddle's descent.", "known_errors": ["Against 9 binding energies of H, O and small molecules on Ru, Rh and Ir, derived from measurements, the mean absolute error was 0.33 eV (29% of the mean size) in rev-vdW-DF2, 0.49 (43%) in r²SCAN+rVV10, 0.33 (29%) in optB88-vdW and 0.29 (25%) in RPBE. In rev-vdW-DF2, all of them were too strong. RPBE's error is mostly that of NH₃ and two alkanes, which it binds too weakly or not at all. In rev-vdW-DF2, 7 differences between them of over 0.2 eV (0.61 on average) were 25% off, and 100% had the right sign. So rev-vdW-DF2 missed our pass mark (0.2 eV and 25%, with differences under 50% off and 85% right in sign). Trends between faces are barely tested. No measured case had a halogen, a precursor or a large ligand, or was on Mo or a compound.", "In all 26 whole reactions that were checked against tabulated enthalpies (of metal halides, carbonyls and RuO₄), all four methods put the way from the gaseous precursor to the film too far uphill, by a mean 1.6 to 1.9 eV a molecule (47% to 57% of the mean size). Their spread doesn't show this error, and how it's shared among the steps is unknown.", "A random 75 early fragments were searched again, about three times as hard and from another seed. In rev-vdW-DF2 that found a state over 0.1 eV lower (3% of a mean formation energy) in 6 of them, by at most 0.8 eV. The larger ones among them had had about 50 to 65 starts on PET-MAD, where later ones have 112."], "first_starts_that_became_something_else_on_PET-MAD": {"Al(CH3)* + 2 Cl*": 41, "Al(CH3)Cl* + Cl*": 36, "AlCl* + CH3* + Cl*": 12, "AlCl2* + CH3*": 9, "others": 3}, "adsorption_energy_eV": {"reaction": "Al(CH3)Cl2(g) → Al(CH3)Cl2*", "rev-vdW-DF2": -1.84, "r²SCAN+rVV10": -2.03, "optB88-vdW": -1.79, "RPBE": -0.52, "range": "1.51 eV, 98% of their mean size (0.24 eV without RPBE)", "signs": "agree"}, "formation_energy_eV": {"reaction": "Al(solid) + CH4(g) + 2 HCl(g) → Al(CH3)Cl2* + 1.5 H2(g)", "rev-vdW-DF2": -3.38, "r²SCAN+rVV10": -3.58, "optB88-vdW": -3.57, "RPBE": -1.94, "range": "1.64 eV, 53% of their mean size (0.20 eV without RPBE)", "signs": "agree"}, "desorption": {"about": "Whole, by detailed balance with an ideal gas, assuming that every collision sticks with no barrier, on 15 sites a nm². It may react sooner. The adsorbate's atoms vibrate harmonically on a rigid slab, with imaginary modes and those under 50 cm⁻¹ raised to that, which understates the entropy of what is loosely bound.", "°C": [200, 300, 400], "rev-vdW-DF2_zero_point_change_on_adsorbing_eV": -0.0, "free_energy_of_adsorption_at_10_Pa_eV": {"rev-vdW-DF2": [-0.58, -0.33, -0.08], "r²SCAN+rVV10": [-0.77, -0.52, -0.27], "optB88-vdW": [-0.52, -0.27, -0.02], "RPBE": [0.75, 1.0, 1.25]}, "log10_rate_constant_per_s": {"rev-vdW-DF2": [-2.3, 1.0, 3.2], "r²SCAN+rVV10": [-4.3, -0.7, 1.8], "optB88-vdW": [-1.7, 1.5, 3.6], "RPBE": [11.9, 12.6, 13.1], "range": [16.2, 13.3, 11.3], "range_without_RPBE": [2.6, 2.2, 1.8]}}, "in_rev-vdW-DF2": {"bonded": "Al to 3 Co; Cl to 1 Co; Cl to 3 Co", "bonds_to_the_slab_Å": {"Al1–Co(s)": [2.35, 2.62, 2.73], "Cl6–Co(s)": [2.44], "Cl7–Co(s)": [2.33, 2.38, 2.38]}, "own_bonds_Å": {"Al1–C2": 1.95, "C2–H3": 1.1, "C2–H4": 1.1, "C2–H5": 1.1, "Al1–Cl6": 2.29}, "bader_charge_e": 0.03, "bader_charges_e": {"Al1": 1.96, "C2": -0.72, "H3": 0.02, "H4": 0.01, "H5": 0.01, "Cl6": -0.72, "Cl7": -0.54}, "work_function_eV": {"clean": 5.21, "with_it": 4.95}, "d_band_centre_of_the_bonded_atoms_when_clean_eV": -1.39, "moment_of_the_cell_μB": {"clean": 106.89, "with_it": 105.98}, "largest_move_of_a_slab_atom_Å": 0.07, "wavenumbers_cm-1": "43 57 68 81 104 110 114 136 147 210 242 315 630 641 666 1164 1391 1398 2935 3014 3024", "structure_Å": "Al1 0.00 0.00 2.08; C2 -0.02 0.92 3.80; H3 0.74 0.50 4.48; H4 0.17 1.99 3.66; H5 -1.01 0.80 4.28; Cl6 0.06 -2.26 2.43; Cl7 2.95 -0.31 1.90; Co(s) 0.36 -1.79 0.05; Co(s) -0.87 0.43 -0.06; Co(s) 1.62 0.41 0.06; Co(s) 2.91 -1.78 0.03; Co(s) 4.14 0.41 0.04"}, "doubts": ["Some of these results are doubtful; see the notes after them."], "notes_on_the_results": {"doubts": ["In DFT 6 of its 7 starts didn't stay whole, and the lowest of those became Al(CH3)* + 2 Cl*, so this minimum may be a high and short-lived one, whose energy is no guide to how strongly the face binds it."]}, "run_times": ["a search for a fragment's poses with the learned potential PET-MAD (71 atoms): 869 s on 16 vCPUs (Intel Xeon).", "relaxations with a learned potential, and not DFT (71 atoms): 18 s on one shared H100.", "rev-vdW-DF2 relaxation of a slab, 8 runs (64 to 71 atoms): 82 to 1,053 s each on 16 vCPUs (AMD EPYC, Intel Xeon).", "rev-vdW-DF2 single point on a slab, with a search for lower electronic states, 3 runs (64 to 71 atoms): 125 to 431 s each on 16 vCPUs (AMD EPYC, Intel Xeon).", "r²SCAN+rVV10 single point on a slab, with a search for lower electronic states, 2 runs (64 to 71 atoms): 301 to 476 s each on 16 vCPUs (AMD EPYC, Intel Xeon).", "optB88-vdW single point on a slab, with a search for lower electronic states, 2 runs (64 to 71 atoms): 136 to 193 s each on 16 vCPUs (AMD EPYC).", "RPBE single point on a slab, with a search for lower electronic states, 2 runs (64 to 71 atoms): 103 to 262 s each on 16 vCPUs (AMD EPYC).", "rev-vdW-DF2 force constants of an adsorbate by finite differences in the DFT code, 2 runs (71 atoms): 510 to 557 s each on 16 vCPUs (AMD EPYC, Intel Xeon)."]}